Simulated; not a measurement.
{"formula": "Pd3Pt", "space_group": "I4/mmm", "property": "magnetic moments under pressure", "method": {"name": "r²SCAN, from cells of slightly less and more volume with the shape and atoms relaxed, at 0 K", "program": "dft", "known_error": "In our tests of r²SCAN on three strongly magnetic metals, the net moment's fall with pressure was within 12% of the measured one in two of them, but three times too small in YFe₂, and in 29 crystals whose d ln m/d ln V was 1 or more, another meta-GGA found no magnetic order in half, and typically differed by a factor of two in the rest."}, "notes": ["The values leave out spin–orbit coupling.", "The remaining notes are on the crystal's structure and ground state.", "The magnetic orders were compared without spin–orbit coupling, which is strong on Pt, and can change which is lowest."], "caution": "The crystal's structure or ground state is in some doubt; see the notes after the results.", "values": {"log_moment_slope_with_log_volume": 1.16, "hydrostatic_bulk_modulus_GPa": 204}, "structure": {"cell": {"a": 3.916, "c": 7.842}, "sites": [["Pd", "2a", 0, 0, 0], ["Pd", "4d", 0, 0.5, 0.25], ["Pt", "2b", 0, 0, 0.5]], "relaxed_in": "r²SCAN", "starting_structure": "a calculated one from the Alexandria database"}, "ground_state": {"method": "r²SCAN", "program": "dft", "energy_above_hull_meV_per_atom": 4, "magnetic_order": "ferromagnetic"}, "notes_on_the_results": {"notes": ["With 2% less and more volume (steps of 0.02 in ln V), and the shape and atoms relaxed, in the same magnetic order, the pressure changes by +4.29 and −3.85 GPa, which is a bulk modulus of 204 GPa. Each 1% of volume changes a by 0.34% and c by 0.33%.", "The integral of the spin density's size, which is 0.49 μB per atom, changes by −2.58% when squeezed and by +2.05% when stretched, so d ln m/d ln V is 1.16. The net moment changes by −0.041 and +0.032 μB per formula unit.", "The remaining notes are on the crystal's structure and ground state.", "DFT often gives a metal weak moments that the real one lacks, so this one's may not be real."]}, "run_times": {"this_property": ["r²SCAN relaxation in a fixed cell, 7 runs (4 atoms, 3,456 k-points, spin-polarised, 1 step): 12 to 22 s each on 16 vCPUs (Intel Xeon), summing to 1.9 min."]}}